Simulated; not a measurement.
{"material": "amorphous SiO₂/largely crystalline HfO₂ with an oxide layer of 75% Sr and 25% B", "family": "dipole layers between amorphous silica and largely crystalline hafnia", "design": {"dopant": "B", "codopant": "Sr", "share": 75}, "added_cations_1e14_per_cm2": {"B": 1.81, "Sr": 5.44}, "method": "Learned potentials made this structure. NEP89 quenched the two films, and PET-MAD relaxed them, and then, with every mass set to 25 u, melted the middle of the stack at 5000 K, held it at 3200 K for 4.5 ps, cooled it to 1400 K in 9 ps and then to 100 K, and relaxed it. r²SCAN at 500 eV (PAW, Γ point, dipole correction) then relaxed it for up to 12 steps, towards 0.12 eV/Å. Atoms tagged 0 stayed where the potentials put them, and those tagged 2 moved as one body. The undoped stacks' and crystalline oxides' values were calculated beforehand in the DFT code, with the same PAW files. A threshold shift is the vacuum step of a blank, which is the same stack with a layer of HfO₂, less this stack's.", "check_against_measurements": "This method missed its check: for six elements, differences between mean shifts were 0.32 V off, where 0.25 was allowed and predicting no change gives 0.44. That supports a large change's direction, and not its size. The other quantities are unchecked. No measured shift was compared for B. Measured with Sr alone, in other stacks: the most negative of five caps of unknown dose (Kirsch et al., Applied Physics Letters, 2008), whose shifts were 0.25 to 0.6 V in size (Sivasubramani et al., VLSI Symposium 2007).", "limits": "There is no silicon channel, gate metal or fixed charge, and the layer was put at the interface by hand. The potentials have no explicit long-range electrostatics. PET-MAD's energies favour large dipoles more than r²SCAN's do, so it probably exaggerates differences between layers. The slab's free faces can set its gap. The melt's height is fixed by an assumed volume for each oxide, which the added thickness mostly repeats.", "note": "This is one small glass. Its step scatters from glass to glass by 0.6 to 1.2 V, depending on the layer, so only the mean of many is a prediction. A state's shares are as the DFT code divides it among the atoms, and another division would give other shares.", "zero_of_the_shifts": "The blank only adds HfO₂ to HfO₂, which should shift nothing, yet its vacuum step lies 0.26 ± 0.05 V from that of the stack with no layer, for an unknown cause. So the zero of these shifts is unsure by about that much, and those from the blank were mostly more negative than the measured ones.", "threshold_shift_of_all_cells_V": {"mean": -0.932, "standard_error": 0.089, "cells": 127, "mean_from_the_stack_with_no_layer": -0.661}, "r2SCAN": {"vacuum_step_hafnia_less_silica_eV": -0.657, "slab_gap_eV": 3.729, "highest_filled_state_shares": {"O": 0.92, "Si": 0.02, "Hf": 0.03, "Sr": 0.03, "B": 0.0}, "lowest_empty_state_shares": {"O": 0.44, "Si": 0.0, "Hf": 0.55, "Sr": 0.0, "B": 0.0}, "threshold_shift_V": -0.987, "largest_force_left_eV_per_angstrom": 0.091, "dopants": {"B": {"effective_coordination_number": 2.95, "oxygen_bond_angstrom": 1.372, "share_of_its_oxygens_on_Si": 0.33, "share_of_its_oxygens_on_Hf": 0.5}, "Sr": {"effective_coordination_number": 5.26, "oxygen_bond_angstrom": 2.555, "share_of_its_oxygens_on_Si": 0.6, "share_of_its_oxygens_on_Hf": 0.43}}, "Si_O_Si_bridges": 42, "oxygens_on_one_Si": 12, "O_O_bonds": 0}, "structure_from_the_learned_potentials": {"cell_angstrom": [10.5, 10.5, 29.0], "elements": "O O O O O O Si Si Si O O O Si O Si Si Si Si O O O O O Si O O O Si O O Si O O O Si O O O Si O O Si O O O O O Si Si O Si O O O O O Si O O Si O Si O Si Si Si O O Si O O O O Hf Hf O Hf Hf O O Hf O O O Hf O O O O O O O Hf O Hf O O O O O Hf Hf O O O Hf Hf Hf O Hf O Hf O O O Hf O Hf O O O O O Hf O O O O O Hf O O Hf O Hf O O O Hf O O Hf Hf O O Sr O B Sr O O B O Sr O Sr O O O Sr Sr", "tags": "11001100000011010001100001110101101101101100000100001011100001010101011112222112122221212122212121222122211211112112121221211112221211111111221211111111111111111", "positions_angstrom": [[1.403, 3.636, 11.034], [3.758, 5.712, 10.953], [2.245, 6.961, 6.017], [9.739, 0.756, 5.23], [0.221, 1.268, 10.884], [7.101, 10.0, 10.211], [4.377, 3.445, 6.798], [8.325, 4.834, 6.578], [2.793, 5.748, 6.945], [3.972, 4.904, 6.166], [1.731, 2.239, 8.868], [9.006, 8.667, 5.558], [3.675, 8.386, 13.969], [3.818, 9.37, 12.64], [6.05, 4.673, 8.806], [7.659, 0.184, 11.679], [5.438, 9.182, 6.634], [8.047, 7.608, 6.355], [8.058, 1.578, 7.001], [5.018, 2.219, 13.707], [3.862, 8.209, 10.208], [2.16, 9.079, 7.767], [0.265, 2.458, 6.807], [9.608, 6.411, 8.589], [4.755, 3.789, 8.358], [6.939, 3.884, 9.93], [5.84, 7.071, 12.076], [0.862, 10.315, 11.083], [3.973, 8.956, 5.959], [8.583, 3.977, 12.081], [6.451, 1.424, 6.878], [6.671, 0.44, 12.998], [3.45, 6.84, 13.319], [10.213, 9.863, 7.437], [8.26, 3.215, 10.681], [9.58, 3.171, 9.709], [1.187, 9.284, 5.36], [5.646, 6.176, 9.303], [4.329, 3.678, 14.056], [9.506, 5.06, 7.691], [9.358, 6.132, 10.116], [4.616, 6.145, 12.385], [5.422, 9.258, 8.277], [1.712, 4.614, 7.417], [3.032, 2.526, 6.684], [6.487, 8.022, 6.228], [5.645, 2.652, 6.166], [4.108, 6.69, 9.678], [9.346, 2.083, 6.14], [3.34, 6.514, 8.257], [2.411, 8.58, 6.231], [6.914, 4.845, 7.425], [8.56, 9.487, 12.159], [8.411, 7.38, 7.964], [0.339, 9.336, 9.909], [7.905, 1.691, 11.11], [0.583, 2.645, 10.112], [0.404, 7.352, 8.36], [8.251, 6.157, 5.641], [1.647, 2.975, 7.439], [6.047, 0.08, 6.075], [3.715, 9.584, 11.07], [5.942, 1.275, 8.411], [6.471, 1.613, 14.145], [10.173, 9.781, 5.816], [5.836, 10.439, 9.315], [8.738, 3.546, 5.657], [4.762, 0.215, 10.489], [0.667, 8.96, 8.381], [7.585, 2.795, 13.963], [2.437, 0.0, 10.716], [6.621, 1.049, 15.661], [9.696, 3.807, 14.174], [1.966, 4.332, 22.238], [8.964, 4.326, 22.244], [0.215, 0.19, 21.946], [0.22, 6.915, 23.339], [7.152, 8.535, 19.437], [10.066, 8.165, 14.812], [7.218, 5.441, 21.959], [0.489, 9.91, 14.502], [7.218, 0.192, 21.953], [5.469, 5.772, 23.77], [0.199, 2.912, 21.755], [3.716, 1.662, 23.339], [8.953, 9.437, 20.093], [1.965, 0.522, 23.756], [8.604, 7.0, 19.408], [5.463, 2.96, 23.723], [1.238, 0.696, 15.907], [1.975, 8.215, 23.702], [3.734, 8.164, 21.75], [0.211, 1.664, 23.338], [2.454, 2.997, 17.453], [3.724, 6.918, 23.338], [1.804, 4.204, 20.01], [8.97, 8.213, 23.716], [8.987, 3.911, 20.076], [1.97, 5.776, 23.762], [1.958, 2.962, 23.705], [5.47, 9.577, 22.234], [10.419, 8.159, 19.57], [8.966, 0.517, 23.764], [3.719, 0.192, 21.944], [5.474, 8.214, 23.714], [8.934, 5.352, 18.326], [6.081, 0.512, 17.889], [5.469, 4.326, 22.247], [2.908, 7.337, 19.017], [4.406, 3.217, 17.344], [5.331, 2.282, 18.87], [7.03, 3.089, 19.555], [5.461, 0.517, 23.762], [0.824, 9.811, 12.569], [0.4, 6.307, 18.639], [7.214, 1.664, 23.346], [1.719, 5.971, 16.25], [8.965, 9.576, 22.237], [1.771, 9.145, 20.057], [8.973, 5.77, 23.768], [3.724, 2.913, 21.758], [9.071, 6.213, 16.578], [3.722, 5.439, 21.954], [2.267, 0.809, 17.492], [6.839, 9.147, 17.512], [7.726, 1.535, 18.412], [4.248, 1.17, 16.977], [8.957, 2.96, 23.722], [7.212, 2.91, 21.761], [1.968, 9.581, 22.23], [7.254, 4.312, 18.022], [0.216, 5.438, 21.953], [4.301, 6.056, 19.87], [3.142, 9.514, 18.124], [0.331, 2.892, 19.688], [0.228, 8.776, 17.714], [4.715, 4.038, 15.574], [5.85, 10.028, 19.778], [1.771, 4.956, 17.933], [5.536, 4.504, 20.217], [0.214, 8.163, 21.753], [7.222, 6.917, 23.345], [0.199, 7.271, 16.422], [7.224, 8.162, 21.756], [0.973, 1.23, 18.964], [0.992, 4.952, 13.022], [2.831, 3.57, 13.538], [8.645, 3.528, 13.414], [9.133, 2.188, 16.088], [5.696, 7.148, 19.208], [10.443, 3.848, 17.905], [2.64, 8.698, 19.092], [9.306, 0.311, 14.738], [3.616, 2.77, 11.238], [5.042, 8.419, 14.813], [4.437, 7.651, 16.933], [2.376, 8.731, 14.869], [5.063, 4.695, 12.985], [3.859, 5.097, 18.145], [7.569, 9.122, 14.695], [7.712, 7.604, 10.804]]}, "structure_after_r2SCAN": {"cell_angstrom": [10.5, 10.5, 29.0], "elements": "O O O O O O Si Si Si O O O Si O Si Si Si Si O O O O O Si O O O Si O O Si O O O Si O O O Si O O Si O O O O O Si Si O Si O O O O O Si O O Si O Si O Si Si Si O O Si O O O O Hf Hf O Hf Hf O O Hf O O O Hf O O O O O O O Hf O Hf O O O O O Hf Hf O O O Hf Hf Hf O Hf O Hf O O O Hf O Hf O O O O O Hf O O O O O Hf O O Hf O Hf O O O Hf O O Hf Hf O O Sr O B Sr O O B O Sr O Sr O O O Sr Sr", "tags": "11001100000011010001100001110101101101101100000100001011100001010101011112222112122221212122212121222122211211112112121221211112221211111111221211111111111111111", "positions_angstrom": [[1.351, 3.718, 10.97], [3.859, 5.643, 10.891], [2.245, 6.961, 6.017], [9.739, 0.756, 5.23], [0.241, 1.307, 10.898], [7.103, 9.92, 10.132], [4.377, 3.445, 6.798], [8.325, 4.834, 6.578], [2.793, 5.748, 6.945], [3.972, 4.904, 6.166], [1.731, 2.239, 8.868], [9.006, 8.667, 5.558], [3.506, 8.274, 13.832], [3.699, 9.315, 12.575], [6.05, 4.673, 8.806], [7.71, 0.109, 11.554], [5.438, 9.182, 6.634], [8.047, 7.608, 6.355], [8.058, 1.578, 7.001], [5.037, 2.076, 13.455], [3.883, 8.181, 10.19], [2.16, 9.079, 7.767], [0.265, 2.458, 6.807], [9.608, 6.411, 8.589], [4.755, 3.789, 8.358], [6.914, 3.89, 9.943], [5.88, 7.018, 12.163], [0.841, 10.332, 11.036], [3.973, 8.956, 5.959], [8.534, 3.849, 12.112], [6.451, 1.424, 6.878], [6.648, 0.179, 12.826], [3.39, 6.725, 13.189], [10.213, 9.863, 7.437], [8.222, 3.173, 10.67], [9.528, 3.138, 9.682], [1.187, 9.284, 5.36], [5.682, 6.201, 9.26], [4.321, 3.492, 13.902], [9.506, 5.06, 7.691], [9.353, 6.101, 10.104], [4.645, 6.058, 12.356], [5.422, 9.258, 8.277], [1.712, 4.614, 7.417], [3.032, 2.526, 6.684], [6.487, 8.022, 6.228], [5.645, 2.652, 6.166], [4.141, 6.677, 9.652], [9.346, 2.083, 6.14], [3.34, 6.514, 8.257], [2.411, 8.58, 6.231], [6.914, 4.845, 7.425], [8.777, 9.523, 11.929], [8.411, 7.38, 7.964], [0.294, 9.356, 9.881], [7.826, 1.64, 11.02], [0.549, 2.682, 10.099], [0.404, 7.352, 8.36], [8.251, 6.157, 5.641], [1.647, 2.975, 7.439], [6.047, 0.08, 6.075], [3.674, 9.573, 11.011], [5.942, 1.275, 8.411], [6.405, 1.347, 13.962], [10.173, 9.781, 5.816], [5.83, 10.43, 9.305], [8.738, 3.546, 5.657], [4.76, 0.192, 10.483], [0.667, 8.96, 8.381], [7.61, 2.444, 13.882], [2.411, -0.02, 10.598], [6.406, 0.727, 15.453], [9.7, 3.472, 14.161], [1.46, 3.995, 21.851], [8.457, 3.989, 21.857], [-0.292, -0.146, 21.559], [-0.287, 6.578, 22.952], [6.678, 8.188, 19.086], [9.946, 7.6, 14.286], [6.711, 5.104, 21.572], [0.253, 9.482, 14.311], [6.711, -0.145, 21.566], [4.962, 5.435, 23.383], [-0.308, 2.575, 21.368], [3.209, 1.326, 22.952], [8.483, 9.093, 19.704], [1.458, 0.186, 23.369], [8.135, 6.641, 19.042], [4.957, 2.623, 23.336], [0.951, 0.452, 15.56], [1.468, 7.878, 23.315], [3.227, 7.828, 21.364], [-0.296, 1.327, 22.951], [2.151, 2.748, 17.122], [3.218, 6.58, 22.952], [1.295, 3.889, 19.619], [8.464, 7.876, 23.329], [8.501, 3.637, 19.702], [1.464, 5.439, 23.375], [1.452, 2.625, 23.318], [4.963, 9.24, 21.848], [9.941, 7.838, 19.144], [8.46, 0.18, 23.377], [3.213, -0.145, 21.557], [4.968, 7.877, 23.327], [8.389, 5.011, 17.928], [5.736, 0.221, 17.526], [4.963, 3.99, 21.86], [2.387, 7.104, 18.683], [4.134, 3.044, 17.206], [4.925, 1.858, 18.651], [6.59, 2.745, 19.25], [4.955, 0.18, 23.375], [0.885, 9.804, 12.509], [-0.105, 5.971, 18.181], [6.707, 1.326, 22.959], [1.18, 5.53, 15.795], [8.459, 9.24, 21.85], [1.232, 8.901, 19.67], [8.466, 5.433, 23.381], [3.217, 2.576, 21.371], [8.426, 5.951, 16.198], [3.215, 5.102, 21.567], [1.995, 0.619, 17.121], [6.474, 8.83, 17.182], [7.37, 1.24, 18.15], [3.968, 0.999, 16.615], [8.451, 2.624, 23.335], [6.705, 2.573, 21.374], [1.461, 9.244, 21.844], [6.662, 4.002, 17.711], [-0.29, 5.101, 21.566], [3.764, 5.801, 19.548], [2.71, 9.291, 17.819], [-0.164, 2.57, 19.311], [-0.308, 8.416, 17.25], [4.617, 3.77, 15.451], [5.386, 9.664, 19.421], [1.301, 4.601, 17.528], [4.965, 4.18, 19.811], [-0.293, 7.826, 21.366], [6.716, 6.58, 22.958], [-0.341, 6.831, 16.05], [6.717, 7.825, 21.369], [0.542, 0.991, 18.475], [0.945, 4.854, 13.149], [2.838, 3.416, 13.35], [8.643, 3.265, 13.398], [9.059, 1.645, 15.95], [5.191, 6.838, 18.882], [9.95, 3.525, 17.536], [2.151, 8.469, 18.747], [9.022, -0.298, 14.718], [3.546, 2.754, 11.057], [4.823, 8.318, 14.732], [3.972, 7.383, 16.678], [2.186, 8.483, 14.737], [5.082, 4.616, 12.965], [3.349, 4.92, 17.776], [7.219, 8.683, 14.592], [7.747, 7.559, 10.825]]}, "run_times": ["melt and quench of 2 cells with the learned potential PET-MAD, 64 runs (161 atoms): 2,542 to 6,473 s each on 4 vCPUs (AMD EPYC, Intel Xeon).", "r²SCAN relaxation, 127 runs (161 atoms): 115 to 875 s each on 16 vCPUs (AMD EPYC, Intel Xeon).", "HSE06 single point, 4 runs (161 atoms): 391 to 465 s each on 16 vCPUs (AMD EPYC)."]}